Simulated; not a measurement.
{"title": "Dissociative adsorption, on bare Au(111): H₂ dissociates at a bond to H", "sort": "dissociative adsorption", "process": "Steps of this sort occur in chemical vapour and atomic layer deposition. These molecules and this surface are one of many combinations that were calculated for comparison, and need not be a working process.", "equation": "H₂ → H* + H*", "notation": "A star marks what is bound to the surface.", "surface": "bare Au(111)", "molecules": ["H₂, hydrogen"], "series": [{"series": "on several surfaces: H₂ dissociates at a bond to H", "what_changes": "the surface", "here": "bare Au(111)"}, {"series": "on bare Au(111): HY dissociates at a bond to H", "what_changes": "the molecule HY", "here": "H₂"}], "method": {"slab": "The slab was cut from the bulk crystal, with 4 atomic layers. The lowest 2 are held at the bulk's places. The cell has r²SCAN+rVV10's own lattice constants. The slab lacks the real face's herringbone reconstruction. For this record DFT relaxed all but the 32 held atoms of the slab's 64 (Au₆₄), in a periodic cell of 11.60 by 11.60 Å at 120° (1.16 nm²) that is 25 Å high.", "dft": "Plane-wave PAW DFT in our DFT code, with a cutoff of 510 eV (around which the plane waves fade out), a 4×4 mesh of k-points shifted from Γ by 0.5 and 0.5 of a step, Gaussian smearing of 0.2 eV and a dipole correction. Each gas is one molecule in a box, at the same cutoff. Structures were converged on r²SCAN+rVV10's own forces, to 0.03 eV/Å unless a doubt says otherwise, by our optimiser, in which a learned potential only chooses the next point. Each energy is then a single point with a search for lower electronic states, magnetic ones included. The values in rev-vdW-DF2 and RPBE are such single points on r²SCAN+rVV10's structures, and not those methods' own minima or saddles. RPBE has no dispersion term, so can put a state that dispersion binds, as it does a large adsorbed molecule, far too high.", "search": "Paths were searched with the potential PET-MAD (PET-MAD-S 1.6, learned from r²SCAN without spin), with D3(BJ) added. From 2 choices of reacting atoms it relaxed 195 poses with the bonds half made, tried to climb from 7 of them to saddles, and drove the bonds from 20 other starts, and found 25 paths, repeats included. The choices were of these sorts: over one Au atom; with the molecule's H brought to an Au atom bonded to nine Au, and its H to an Au atom bonded to nine Au. A second learned potential made 127 further searches for saddles and relaxed 200 poses of the adsorbed gas. 6 of the lowest paths were then tried in DFT. The record gives one that runs downhill from the gas if there is one, and otherwise the lowest, preferring those without side reactions. Each saddle has a negative curvature in DFT, and was followed down on both sides. A lower path, or another reaction altogether, may exist. Any barrier between the gas and the path's start wasn't searched for in DFT.", "zero_point_terms": "They are harmonic, from the vibrations of 4 atoms at and around the reacting bonds, with all the others held. Each is for r²SCAN+rVV10's own states, and needn't suit a method whose value is between others.", "warnings": "The optimiser's points go through the program's interface for dynamics, which can warn of a trajectory's energy whenever the search jumps to an unrelated structure. A real change of electronic state at a given structure shows against its single point, and is then listed as a doubt."}, "known_errors": ["This sort of step missed our check against measurements. Against 10 barriers from the gas to the dissociation of H₂, CH₄ and NH₃ on elemental metals, derived from experiments, r²SCAN+rVV10 was off by 0.34 eV on average (55% of their mean size), and too low in 9. Of 24 differences over 0.3 eV between those cases, r²SCAN+rVV10 had the right sign in 24, and was off by 0.26 eV (35%) on average. Most of the references are for a rigid face, where ours relaxes. That of H₂ on Ru is on the way in from the gas, where ours is a later saddle. No precursor was checked.", "In 97 random steps of this kind, searched with one potential, a second search with twice the tries found a path more than 0.1 eV lower, or one with no barrier, in 16, where barriers averaged 0.9 eV. Three slower ones hadn't ended, and neither search can find a mechanism that wasn't among its routes.", "On our structures, mostly of non-metals, VASP's single points repeated 133 of r²SCAN+rVV10's barriers to 0.008 eV on average (1% of their mean size), and 159 reaction energies to 0.012 eV (1%). A finer k-mesh moved such values by under 0.01 eV on average (under 1%), and by 0.17 eV at most.", "Energies are electronic ones, extrapolated to no smearing, with no zero-point, thermal or entropy terms and no spin–orbit coupling. They hold for this slab and coverage, and the slab's size wasn't varied for this case."], "reacting_bonds": {"site_and_mechanism": "with the molecule's H brought to an Au atom bonded to nine Au, and its H to an Au atom bonded to nine Au", "bonds_to_break": ["H66–H65"], "pairs_that_the_search_drew_together": ["H66–Au64", "H65–Au63"]}, "outcome": "One saddle was found on the path.", "values": [{"quantity": "barrier", "definition": "The energy of the saddle less that of the path's start.", "eV": {"r²SCAN+rVV10": 0.84, "rev-vdW-DF2": 0.95, "RPBE": 1.18}, "agreement": "The slab's 2 methods with dispersion span 0.11 eV, or 13% of r²SCAN+rVV10's value.", "zero_point_term_to_add_eV": {"r²SCAN+rVV10": -0.05}}, {"quantity": "saddle's energy from the gas", "definition": "The energy of the saddle less that of the reactants apart. It's negative where the saddle lies below the gas's level.", "eV": {"r²SCAN+rVV10": 0.79, "rev-vdW-DF2": 0.91, "RPBE": 1.22}, "agreement": "The slab's 2 methods with dispersion agree on the sign, and span 0.12 eV, or 15% of r²SCAN+rVV10's value. RPBE, without dispersion, has the same sign as r²SCAN+rVV10.", "zero_point_term_to_add_eV": {"r²SCAN+rVV10": -0.02}}, {"quantity": "reverse barrier", "definition": "The energy of the saddle less that of the path's end.", "eV": {"r²SCAN+rVV10": 0.64, "rev-vdW-DF2": 0.57, "RPBE": 0.58}, "agreement": "The slab's 2 methods with dispersion span 0.07 eV, or 11% of r²SCAN+rVV10's value.", "zero_point_term_to_add_eV": {"r²SCAN+rVV10": -0.02}}, {"quantity": "largest rise", "definition": "Each method's own largest rise from one state to a later one, between the reactants and the products, among the states that it calculated. In r²SCAN+rVV10 it's from the path's start to the saddle.", "eV": {"r²SCAN+rVV10": 0.84, "rev-vdW-DF2": 0.95, "RPBE": 1.22}, "agreement": "The slab's 2 methods with dispersion span 0.11 eV, or 13% of r²SCAN+rVV10's value.", "zero_point_term_to_add_eV": {"r²SCAN+rVV10": -0.05}}, {"quantity": "adsorption energy", "definition": "The energy of the path's start less that of the reactants apart. It's negative where the gas binds, before it reacts. Only places near the reacting sites were searched.", "eV": {"r²SCAN+rVV10": -0.05, "rev-vdW-DF2": -0.04, "RPBE": 0.04}, "agreement": "The slab's 2 methods with dispersion agree on the sign, and span 0.01 eV. RPBE, without dispersion, has the opposite sign to r²SCAN+rVV10.", "zero_point_term_to_add_eV": {"r²SCAN+rVV10": 0.03}}, {"quantity": "reaction energy", "definition": "The energy of the path's end less that of the reactants apart. It's negative where the step releases energy. The product is the minimum in which this path ends, and may not be the lowest.", "eV": {"r²SCAN+rVV10": 0.15, "rev-vdW-DF2": 0.34, "RPBE": 0.63}, "agreement": "The slab's 2 methods with dispersion agree on the sign, and span 0.19 eV, or 127% of r²SCAN+rVV10's value. RPBE, without dispersion, has the same sign as r²SCAN+rVV10.", "zero_point_term_to_add_eV": {"r²SCAN+rVV10": -0.01}}], "rate_constants": {"about": "log₁₀ of rates in s⁻¹ over one saddle at one site, by harmonic transition-state theory. Each takes its method's energies, and r²SCAN+rVV10's quantum vibrations of the atoms that the zero-point terms cover, with those under 50 cm⁻¹ raised to that. The spread is that of the methods with dispersion. It isn't the whole error, since tunnelling, other paths, anharmonic motion and the other atoms' entropy are left out. None is given where a barrier is too low for the theory, or from a molecule that the method binds by under 3kT. They haven't been checked against measurements, and aren't rates of growth or etching.", "tables": [{"of": "From the gas over the saddle. It's for a free site and an ideal gas at 1 Torr, and holds while adsorbed molecules mostly desorb again. None is given where they would mostly fill the site.", "rates": [{"celsius": 100, "log10_per_second": {"r²SCAN+rVV10": -5.5, "rev-vdW-DF2": -7.2, "RPBE": -11.3}, "spread_in_decades": 1.7}, {"celsius": 200, "log10_per_second": {"r²SCAN+rVV10": -3.4, "rev-vdW-DF2": -4.7, "RPBE": -8.0}, "spread_in_decades": 1.3}, {"celsius": 300, "log10_per_second": {"r²SCAN+rVV10": -2.0, "rev-vdW-DF2": -3.1, "RPBE": -5.8}, "spread_in_decades": 1.1}, {"celsius": 400, "log10_per_second": {"r²SCAN+rVV10": -1.1, "rev-vdW-DF2": -2.0, "RPBE": -4.3}, "spread_in_decades": 0.9}]}, {"of": "Backwards from the path's end over the saddle.", "rates": [{"celsius": 100, "log10_per_second": {"r²SCAN+rVV10": 4.6, "rev-vdW-DF2": 5.5, "RPBE": 5.3}, "spread_in_decades": 0.9}, {"celsius": 200, "log10_per_second": {"r²SCAN+rVV10": 6.5, "rev-vdW-DF2": 7.2, "RPBE": 7.0}, "spread_in_decades": 0.7}, {"celsius": 300, "log10_per_second": {"r²SCAN+rVV10": 7.7, "rev-vdW-DF2": 8.3, "RPBE": 8.2}, "spread_in_decades": 0.6}, {"celsius": 400, "log10_per_second": {"r²SCAN+rVV10": 8.6, "rev-vdW-DF2": 9.1, "RPBE": 9.0}, "spread_in_decades": 0.5}]}]}, "notes": ["A separate search over sites and conformers found no product of this equation alone that lies more than 0.05 eV below this path's."], "states": {"about": "All of these are r²SCAN+rVV10's, unless a key names another method. An atom's number is its place in the cell, and a bonded neighbour is any atom within about 1.3 times the sum of the covalent radii, which at a saddle can be a mere contact. Energies count from the surface before the step, with any arriving gas far away. An imaginary wavenumber is from DFT's curvature along a direction that the optimiser's model gave, so its size is a lower limit. Stiff vibrations are the harmonic ones above 1300 cm⁻¹, of the atoms around the reacting bonds alone. Where a molecule has no bound empty level, its LUMO is a state of its box. A d band's centre is taken from 10 eV below the Fermi level to 5 eV above. The dipole is the whole cell's, and is positive where its positive end is on top.", "in_order": [{"state": "the surface before the step", "is": "a minimum", "bonded_neighbours_Å": {"Au63": "9 Au at 2.90 to 2.92", "Au64": "9 Au at 2.90 to 2.92"}, "bader_charges_e": {"Au63": -0.03, "Au64": -0.03}, "work_function_eV": 5.26, "d_band_centres_from_the_fermi_level_eV": {"Au63": -3.68, "Au64": -3.67}, "dipole_e_Å": -0.01}, {"state": "the arriving gas", "is": "a molecule of H₂", "lengths_Å": {"H66–H65": 0.74}, "stiff_vibrations_per_cm": [4432], "bonded_neighbours_Å": {"H65": "H66 0.74", "H66": "H65 0.74"}, "bader_charges_e": {"H65": 0.0, "H66": 0.0}, "homo_lumo_gap_eV": {"r²SCAN+rVV10": 10.91}}, {"state": "the path's start", "is": "a minimum", "energy_eV": -0.05, "lengths_Å": {"H66–H65": 0.74, "H66–Au64": 3.36, "H65–Au63": 3.97}, "stiff_vibrations_per_cm": [4387], "bonded_neighbours_Å": {"Au63": "9 Au at 2.90 to 2.92", "Au64": "9 Au at 2.90 to 2.92", "H65": "H66 0.74", "H66": "H65 0.74"}, "bader_charges_e": {"Au63": -0.04, "Au64": -0.02, "H65": 0.0, "H66": 0.0, "sum over the atoms from the gas": 0.0}, "work_function_eV": 5.23, "dipole_e_Å": 0.01}, {"state": "the saddle", "is": "a saddle", "energy_eV": 0.79, "lengths_Å": {"H66–H65": 1.28, "H66–Au64": 1.64, "H65–Au63": 1.84}, "imaginary_wavenumber_per_cm": 918, "stiff_vibrations_per_cm": [1831], "bonded_neighbours_Å": {"Au63": "H65 1.84, 9 Au at 2.86 to 3.06", "Au64": "H66 1.64, H65 1.83, 9 Au at 2.82 to 3.11", "H65": "Au64 1.83, Au63 1.84", "H66": "Au64 1.64"}, "bader_charges_e": {"Au63": -0.06, "Au64": 0.03, "H65": 0.06, "H66": 0.01, "sum over the atoms from the gas": 0.07}, "work_function_eV": 5.16, "dipole_e_Å": 0.06}, {"state": "the path's end", "is": "a minimum", "energy_eV": 0.15, "lengths_Å": {"H66–H65": 3.01, "H66–Au64": 1.89, "H65–Au63": 1.87}, "bonded_neighbours_Å": {"Au63": "H65 1.87, 9 Au at 2.83 to 3.02", "Au64": "H65 1.88, H66 1.89, 9 Au at 2.85 to 3.09", "H65": "Au63 1.87, Au64 1.88, Au52 1.89", "H66": "Au61 1.85, Au64 1.89, Au49 1.90"}, "bader_charges_e": {"Au63": 0.01, "Au64": 0.06, "H65": -0.07, "H66": -0.07, "sum over the atoms from the gas": -0.13}, "work_function_eV": 5.24, "dipole_e_Å": 0.01, "other_bonds_since_the_reactants": "Au49–H66, Au52–H65, Au61–H66 and Au64–H65 formed"}]}, "structures": {"about": "Positions in Å of the reacting groups and the atoms that hold them, with the vacuum along +z. The slab is periodic in its plane, so two bonded atoms may be printed a cell apart. The minima and saddles are r²SCAN+rVV10's.", "the path's start": "Au49 -0.01 6.70 13.11; Au52 1.44 4.19 13.11; Au61 -2.91 6.70 13.11; Au63 -0.01 1.68 13.11; Au64 -1.46 4.19 13.11; H65 -1.11 3.77 16.30; H66 -1.52 4.37 16.46", "the saddle": "Au49 0.00 6.74 13.09; Au52 1.53 4.21 13.07; Au61 -2.94 6.75 13.12; Au63 0.01 1.66 13.18; Au64 -1.58 4.28 13.19; H65 -0.68 3.03 14.19; H66 -1.31 3.98 14.78", "the path's end": "Au49 0.05 6.75 13.15; Au52 1.52 4.21 13.16; Au61 -2.98 6.74 13.19; Au63 0.00 1.60 13.18; Au64 -1.54 4.14 13.26; H65 0.03 3.32 13.91; H66 -1.48 5.92 13.90"}, "run_times": ["search for the step's paths with the learned potential PET-MAD and D3(BJ) (66 atoms): 2,215 s on 16 vCPUs (AMD EPYC).", "first guesses at the step's saddles with the learned potential PET-MAD and D3(BJ) (66 atoms): 155 s on 16 vCPUs (AMD EPYC).", "searches for saddles and their ends with a learned potential, and not DFT, 3 runs (66 atoms): 2 to 28 s each on one shared H100.", "turning groups about their bonds, with no energies: 3 s on 4 vCPUs (Intel Xeon).", "relaxations with a learned potential, and not DFT, 2 runs (66 atoms): 9 to 13 s each on one shared H100.", "checks of the proposed structures with the learned potential PET-MAD and D3(BJ), 2 runs (66 atoms): 36 to 92 s each on 8 vCPUs (AMD EPYC, Intel Xeon).", "r²SCAN+rVV10 relaxation in our DFT code, with the learned potential PET-MAD choosing the steps, 8 runs (64 to 66 atoms): 105 to 450 s each on 16 vCPUs (AMD EPYC, Intel Xeon).", "r²SCAN+rVV10 single point in our DFT code, with a search for lower electronic states, 11 runs (64 to 66 atoms): 508 to 1,269 s each on 16 vCPUs (AMD EPYC, Intel Xeon, Intel Xeon 6975P-C).", "r²SCAN+rVV10 relaxation of a molecule in our DFT code, with the learned potential PET-MAD choosing the steps (2 atoms): 11 s on 8 vCPUs (AMD EPYC).", "r²SCAN+rVV10 single point of a molecule in our DFT code, with a search for lower electronic states (2 atoms): 13 s on 8 vCPUs (AMD EPYC).", "r²SCAN+rVV10 search for saddles and their ends in our DFT code, with the learned potential PET-MAD choosing the steps (66 atoms): 6,362 s on 16 vCPUs (Intel Xeon).", "search for the lowest product with the learned potential PET-MAD and D3(BJ) (66 atoms): 325 s on 16 vCPUs (AMD EPYC).", "rev-vdW-DF2 single point of a molecule in our DFT code, with a search for lower electronic states (2 atoms): 9 s on 8 vCPUs (AMD EPYC).", "RPBE single point of a molecule in our DFT code, with a search for lower electronic states (2 atoms): 5 s on 8 vCPUs (AMD EPYC).", "rev-vdW-DF2 single point in our DFT code, with a search for lower electronic states (64 atoms): 309 s on 16 vCPUs (AMD EPYC).", "RPBE single point in our DFT code, with a search for lower electronic states (64 atoms): 490 s on 16 vCPUs (AMD EPYC).", "rev-vdW-DF2 single points on 3 structures in our DFT code, with a search for lower electronic states (66 atoms): 1,095 s on 16 vCPUs (AMD EPYC).", "RPBE single points on 3 structures in our DFT code, with a search for lower electronic states (66 atoms): 1,817 s on 16 vCPUs (Intel Xeon 6975P-C).", "r²SCAN+rVV10 force constants by finite differences in our DFT code, 4 runs (64 to 66 atoms): 879 to 2,845 s each on 16 vCPUs (AMD EPYC 9755, Intel Xeon, Intel Xeon 6975P-C).", "r²SCAN+rVV10 force constants by finite differences in our DFT code (2 atoms): 19 s on 8 vCPUs (AMD EPYC)."]}